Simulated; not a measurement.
{"formula": "LaY4In5", "space_group": "P4/mmm", "property": "surface energy and work function", "of": {"face": "(1 0 0)", "terminations": ["LaY4, with 5 In at 1.90 Å beneath it as cut", "5 In, with LaY4 at 1.90 Å beneath it as cut"]}, "method": {"name": "r²SCAN on a slab", "program": "dft", "known_error": "In our r²SCAN tests, work functions were 0.2 eV too low on average and up to 0.7 (37 faces of 16 crystals), and five elements' mean surface energies within 21% of measurement; compounds' are untested."}, "notes": ["The surface stress is rough: in our test on one face of a metal, it went from 0.8 to 1.9 N/m with the mesh and the thickness.", "The cut breaks 22.2 Y–In (3.24 to 3.26 Å), 5.6 La–In (3.43 Å), 5.6 Y–Y (3.80 Å) and 1.4 La–La (3.80 Å) bonds per nm², for the two new faces together.", "The slab's two sides differ, so its energy and stress are their means, and any pair of numbers is in the order of the terminations.", "The slab is bare and stoichiometric. A learned potential (PET-OMat) chose its cut and starting positions, from which r²SCAN relaxed it, with its middle held. A reconstruction may have been missed, and no other thickness was tried."], "values": {"mean_surface_energy_J_per_m2": 1.21, "work_function_eV": [3.28, 4.02], "mean_tensile_surface_stress_averaged_over_directions_N_per_m": 0.9, "outer_atoms_move_out_from_slab_middle_A": [{"La": -0.04, "Y": -0.06}, {"In": -0.12}]}, "structure": {"cell": {"a": 3.799, "c": 18.93}, "sites": [["La", "1a", 0, 0, 0], ["Y", "2g", 0, 0, 0.208], ["Y", "2g", 0, 0, 0.4025], ["In", "1d", 0.5, 0.5, 0.5], ["In", "2h", 0.5, 0.5, 0.1123], ["In", "2h", 0.5, 0.5, 0.3052]], "relaxed_in": "r²SCAN", "starting_structure": "a calculated one from the Alexandria database", "slab": {"atoms": 30, "thickness_A": 11.4, "surface_cell": {"a": 3.8, "b": 18.93, "gamma": 90.0}}}, "ground_state": {"method": "r²SCAN", "program": "dft", "energy_above_hull_meV_per_atom": 17, "magnetic_order": "none"}, "notes_on_the_results": {"notes": ["Another cut of this face gives 1.21 J/m², as the mean of its two sides."]}, "run_times": {"this_property": ["The learned potential PET-OMat, first guess at the structure, which DFT may not use (10 atoms): 13 s on 4 vCPUs (AMD EPYC).", "The learned potential PET-OMat, screening and relaxations of candidate slabs, 3 runs (at most 112 atoms): from 27 s (1 face) to 2.4 min (15 faces) on 16 vCPUs (Intel Xeon), summing to 3.3 min.", "r²SCAN relaxation in a fixed cell, 5 runs (cell with vacuum): from 11 s (10 atoms, 100 k-points, 4 steps) to 37 s (30 atoms, 20 k-points, 5 steps) on 16 vCPUs (AMD EPYC), summing to 2.1 min.", "r²SCAN single point, 8 runs: from 7 s (10 atoms, 900 k-points) to 76 s (30 atoms, 45 k-points, cell with vacuum) on 16 vCPUs, summing to 4.3 min.", "r²SCAN single point (10 atoms, 225 k-points, cell with vacuum): 70 s on 4 vCPUs (Intel Xeon).", "Together these used 2.7 vCPU-hours.", "These runs were for 5 cuts of its faces together."]}}